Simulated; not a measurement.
{"formula": "BaCaMo2O8", "space_group": "I-4m2", "property": "effective masses", "method": {"name": "r²SCAN without spin–orbit coupling or phonons, as the bare bands' conductivity masses, averaged over each edge's carriers at 300 K", "program": "Our DFT code and BoltzTraP2 26.3.1", "known_error": "We have no test on bands as narrow as its holes', whose masses depend strongly on the functional, and whose real carriers often hop as small polarons, while in our tests the electrons' masses of 12 semiconductors were 8% off HSE06's."}, "notes": ["A carrier's mass is the harmonic mean over directions.", "The distance to the next band is the least at one k-point, among the states within 0.1 eV of the edge.", "Coordinates of k are in the reciprocal axes of the conventional cell.", "The remaining notes are on the crystal's structure and ground state.", "In a wide-gap oxide of Ti, V, Nb, Ta, Mo or W, the gap in r²SCAN is typically 0 to 15% below the measured edge of absorption, by our tests."], "values": {"electron_mass_mₑ": 1.3, "electron_masses_by_direction_mₑ": {"in the ab plane": 1.3, "along c": 1.2}, "electron_density_of_states_mass_mₑ": 1.2, "effective_density_of_conduction_states_at_300_K_per_cm3": 3.4e+19, "conduction_bottom_at": "Γ", "distance_to_the_next_conduction_band_eV": 0.46, "hole_mass_mₑ": 3.1, "hole_masses_by_direction_mₑ": {"in the ab plane": 2.8, "along c": 3.9}, "hole_density_of_states_mass_mₑ": 12, "effective_density_of_valence_states_at_300_K_per_cm3": 1.1e+21, "valence_top_at": "zone-boundary point k = (0.5, 0, 0.5)", "distance_to_the_next_valence_band_eV": 0.0}, "structure": {"cell": {"a": 7.733, "c": 6.872}, "sites": [["Ba", "2a", 0, 0, 0], ["Ca", "2c", 0, 0.5, 0.25], ["Mo", "2b", 0, 0, 0.5], ["Mo", "2d", 0, 0.5, 0.75], ["O", "8i", 0.1852, 0, 0.6524], ["O", "8i", 0.3255, 0, 0.0848]], "relaxed_in": "r²SCAN", "starting_structure": "a calculated one from the Alexandria database"}, "ground_state": {"method": "r²SCAN", "program": "our DFT code", "energy_above_hull_meV_per_atom": 84, "magnetic_order": "none"}, "repeats": [{"of": "a calculation of effective masses", "report": ["Carrier masses, on the structure that our DFT code relaxed, by BoltzTraP2 on VASP's bands in r²SCAN without spin–orbit coupling, whose gap is 4.25 eV. They are averaged over the carriers in all of a band edge's valleys at 300 K, with one relaxation time. Below, k is in the reciprocal axes of the conventional cell.", "Electrons, whose edge lies at Γ: 1.30 mₑ in the ab plane and 1.20 along c, with a harmonic mean of 1.26. Their density-of-states mass, with all bands and valleys, is 1.22 mₑ. At the edge's own wavevector, the next band lies 0.55 eV higher. Among the states within 0.1 eV of the edge, that vertical distance falls to about 0.46 eV.", "Holes, whose edge lies at the zone-boundary point k = (0.5, 0, 0.5): 2.75 mₑ in the ab plane and 3.93 along c, with a harmonic mean of 3.05. Their density-of-states mass, with all bands and valleys, is 12.0 mₑ. At the edge's own wavevector, the next band lies 0.15 eV lower. Among the states within 0.1 eV of the edge, that vertical distance falls to zero.", "Each run chooses its own uniform k-mesh, which here has 256 points, so part of any difference from another run may be the mesh's."], "run_times": {"this_calculation": ["BoltzTraP2, band interpolation and Boltzmann transport (12 atoms, 8 bands, 442 irreducible k-points): 6 s on 4 vCPUs (Intel Xeon)."]}}], "run_times": {"this_property": ["Our DFT code, r²SCAN single point with band energies (12 atoms, 45 k-points, bands at 36 k-points): 18 s on 4 vCPUs (AMD EPYC).", "Our DFT code, r²SCAN single point with band energies, 4 runs (12 atoms, 45 k-points): from 17 s (bands at 193 k-points) to 26 s (bands at 320 k-points) on 16 vCPUs (AMD EPYC), summing to 87 s.", "BoltzTraP2, band interpolation and Boltzmann transport (12 atoms, 8 bands, 442 irreducible k-points): 7 s on 4 vCPUs (Intel Xeon).", "Together these used 25 vCPU-minutes."]}}